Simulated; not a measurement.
{"formula": "C8H6O5Pb", "space_group": "P2_1/c", "property": "effective masses", "method": {"name": "r²SCAN+rVV10 without spin–orbit coupling or phonons, as the bare bands' conductivity masses, averaged over each edge's carriers at 300 K", "program": "The DFT code and BoltzTraP2 26.3.1", "known_error": "We have no test on bands as narrow as its holes', whose masses depend strongly on the functional, and whose real carriers often hop as small polarons, while in our tests the electrons' masses of 12 semiconductors were 8% off HSE06's."}, "notes": ["A carrier's mass is the harmonic mean over directions.", "The distance to the next band is the least at one k-point, among the states within 0.1 eV of the edge.", "A density-of-states mass gives the effective density of states at 300 K, and can lie under the conductivity mass where a band isn't parabolic.", "Spin–orbit coupling on its heavy atoms can change the masses markedly.", "Coordinates of k are in the reciprocal axes of the conventional cell.", "The remaining notes are on the crystal's structure and ground state.", "The gap in r²SCAN+rVV10 is typically 20 to 30% too narrow, by our tests."], "caution": "Some of these results are doubtful; see the notes after them.", "structure": {"cell": {"a": 10.627, "b": 7.429, "c": 10.901, "beta": 109.09}, "sites": [["Pb", "4e", 0.0348, 0.0289, 0.2021], ["H", "4e", 0.0804, 0.0948, 0.589], ["H", "4e", 0.0741, 0.6362, 0.9808], ["H", "4e", 0.323, -0.0015, 0.2163], ["H", "4e", 0.3422, 0.72, 0.95], ["H", "4e", 0.4179, 0.2254, 0.4138], ["H", "4e", 0.4388, 0.5041, 0.1478], ["C", "4e", 0.2158, 0.1141, 0.9706], ["C", "4e", 0.2338, 0.6326, 0.2068], ["C", "4e", 0.3559, 0.1377, 0.057], ["C", "4e", 0.3766, 0.642, 0.29], ["C", "4e", 0.3959, 0.063, 0.181], ["C", "4e", 0.4164, 0.7211, 0.4133], ["C", "4e", 0.4501, 0.2193, 0.011], ["C", "4e", 0.4715, 0.5653, 0.2431], ["O", "4e", 0.0032, 0.1598, 0.5983], ["O", "4e", 0.1407, 0.0097, 0.0091], ["O", "4e", 0.1469, 0.7005, 0.2506], ["O", "4e", 0.1758, 0.1863, 0.8602], ["O", "4e", 0.2065, 0.5567, 0.0978]], "relaxed_in": "r²SCAN+rVV10", "starting_structure": "a measured one from the Crystallography Open Database"}, "values": {"electron_mass_mₑ": 2.2, "electron_masses_by_direction_mₑ": {"at 9° from the normal to the bc plane": 1.0, "along b": 3.5, "at 9° from c": 18}, "electron_density_of_states_mass_mₑ": 3.6, "effective_density_of_conduction_states_at_300_K_per_cm3": 1.7e+20, "conduction_bottom_at": "Γ", "distance_to_the_next_conduction_band_eV": 0.0, "hole_mass_mₑ": 17, "hole_masses_by_direction_mₑ": {"at 8° from a": 11, "at 8° from the normal to the ab plane": 18, "along b": 29}, "hole_density_of_states_mass_mₑ": 15, "effective_density_of_valence_states_at_300_K_per_cm3": 1.4e+21, "valence_top_at": "near k = (0.49, 0.36, 0)", "distance_to_the_next_valence_band_eV": 0.0}, "ground_state": {"method": "r²SCAN+rVV10", "program": "dft", "energy_above_hull_meV_per_atom": 134, "magnetic_order": "none"}, "notes_on_the_results": {"notes": ["HSE06 puts the valence top at Γ, so the holes' masses may differ from these."]}, "run_times": {"this_property": ["r²SCAN+rVV10 single point with band energies, 7 runs (80 atoms, 18 k-points): from 10 s (bands at 1 k-point) to 2.0 min (bands at 320 k-points) on 16 vCPUs (AMD EPYC), summing to 6.9 min.", "BoltzTraP2, band interpolation and Boltzmann transport (80 atoms, 18 bands, 467 irreducible k-points): 17 s on 4 vCPUs (AMD EPYC).", "Together these used 1.9 vCPU-hours."]}}